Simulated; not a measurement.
{"formula": "ScZr2B6", "space_group": "P6/mmm", "property": "Bader charges", "method": {"name": "r²SCAN, with Bader's analysis of the density", "program": "our DFT code", "known_error": "In our tests on over 100 crystals, our DFT code's and VASP's mean charges of an element differed by 0.01 e in the median, and by about 0.3 e at most, in perchlorates, where our DFT code's match a calculation with all the electrons."}, "notes": ["A Bader charge is not an oxidation state: in a salt it's usually smaller, and in an alloy it also counts how the atoms share the space.", "Our own script averages the atoms' charges, and gives any maximum of the density on a bond between two like atoms of a non-metal or metalloid to those atoms.", "Electrons between the atoms, as in an electride, count as an atom's unless the density has a maximum there."], "values": {"mean_charges_e": {"Sc": 1.58, "Zr": 1.66, "B": -0.82}, "mean_basin_volumes_Å3": {"Sc": 9.2, "Zr": 12.0, "B": 9.8}}, "structure": {"cell": {"a": 5.471, "c": 3.54}, "sites": [["Sc", "1a", 0, 0, 0], ["Zr", "2c", "1/3", "2/3", 0], ["B", "6k", 0.3322, 0, 0.5]], "relaxed_in": "r²SCAN", "starting_structure": "a calculated one from the Alexandria database"}, "ground_state": {"method": "r²SCAN", "program": "our DFT code", "energy_above_hull_meV_per_atom": 0, "magnetic_order": "none"}, "run_times": {"this_property": ["Our DFT code, r²SCAN single point with Bader charges (9 atoms, 1,134 k-points): 13 s on 4 vCPUs (AMD EPYC)."]}}